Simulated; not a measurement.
{"formula": "Ce2TaNbN6", "space_group": "P2_1/c", "property": "electric field gradients and quadrupole couplings", "method": {"name": "r²SCAN", "program": "dft", "known_error": "In our tests on 74 crystals, 83 quadrupole couplings of various elements lay typically 10% from the measured ones, and within 25% four times in five, though small ones can be far off."}, "notes": ["The gradients are for atoms at rest. Vzz is the tensor's principal value of largest size. A coupling is the size of eQVzz/h, for the isotope's tabulated quadrupole moment Q (Stone, IAEA, INDC(NDS)-0833, 2021). A site's number counts its element's sites in the structure's order.", "Spin–orbit coupling is left out, which can move the gradients at and beside Ce and Ta. In our tests it moved some heavy elements' by next to nothing, and Bi's in Bi₂Se₃ by over half."], "caution": "Some of these results are doubtful; see the notes after them.", "structure": {"cell": {"a": 5.591, "b": 5.699, "c": 9.717, "beta": 125.11}, "sites": [["Ce", "4e", 0.2567, 0.0455, 0.7501], ["Ta", "2a", 0, 0, 0], ["Nb", "2d", 0.5, 0, 0.5], ["N", "4e", 0.1481, 0.0315, 0.2496], ["N", "4e", 0.2494, 0.6966, 0.0527], ["N", "4e", 0.3551, 0.1956, 0.0528]], "relaxed_in": "r²SCAN", "starting_structure": "a calculated one from the Alexandria database"}, "values": {"sites": {"Ce": {"Vzz_1e21_V_per_m2": null}, "Ta": {"Vzz_1e21_V_per_m2": 7.97, "asymmetry": 0.93, "isotope": "181Ta", "quadrupole_coupling_size_MHz": 611, "highest_NQR_line_MHz": 119}, "Nb": {"Vzz_1e21_V_per_m2": -3.11, "asymmetry": 0.98, "isotope": "93Nb", "quadrupole_coupling_size_MHz": 24.1, "highest_NQR_line_MHz": 3.68}, "N1": {"Vzz_1e21_V_per_m2": -1.73, "asymmetry": 0.87, "isotope": "14N", "quadrupole_coupling_size_MHz": 0.857, "highest_NQR_line_MHz": 0.83}, "N2": {"Vzz_1e21_V_per_m2": 2.59, "asymmetry": 0.71, "isotope": "14N", "quadrupole_coupling_size_MHz": 1.28, "highest_NQR_line_MHz": 1.19}, "N3": {"Vzz_1e21_V_per_m2": 2.59, "asymmetry": 0.72, "isotope": "14N", "quadrupole_coupling_size_MHz": 1.28, "highest_NQR_line_MHz": 1.19}}}, "ground_state": {"method": "r²SCAN", "program": "dft", "energy_above_hull_meV_per_atom": 38, "magnetic_order": "none"}, "notes_on_the_results": {"notes": ["In 10²¹ V/m², Vzz comes out as −14.2 (asymmetry 0.22) at Ce. That isn't given as a value, since the f shell may be partly filled, and this calculation can't be relied on for which of its orbitals are filled.", "By Löwdin's projections, Nb's d orbitals hold 3.35 electrons, and dxy + dx²−y² − (dxz + dyz)/2 − dz² is −0.06, with z along the axis of Vzz. These counts move charge from anions to cations, so they compare only between sites with like neighbours, and to about 0.03 electron. A positive imbalance makes Vzz more positive, but uneven p orbitals, which aren't counted, often outweigh it.", "Where the asymmetry is near 1, Vzz's sign and axis say little.", "The remaining notes are on the crystal's structure and ground state.", "In r²SCAN, a gap as narrow as this crystal's is often half the real one, or less."]}, "run_times": {"this_property": ["r²SCAN single point with electric field gradients (20 atoms, 150 k-points): 16 s on 16 vCPUs (AMD EPYC).", "r²SCAN single point (20 atoms, 150 k-points): 17 s on 16 vCPUs (Intel Xeon).", "Together these used 8.8 vCPU-minutes."]}}